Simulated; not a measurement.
{"film": "ScSi", "face": "ScSi(010)", "precursor": "Sc(Me-amd)3", "co_reactants": ["SiH2I2"], "abbreviations": {"HMe-amd": "N,N'-dimethylacetamidine, C4H10N2", "Me-amd": "N,N'-dimethylacetamidinate, C4H9N2"}, "about": "A calculated cycle of thermal atomic layer deposition (ALD), in growth on one face of the film itself, so it says nothing of nucleation on another material. Its values are calculated, and use a measurement only where they say so. The precursor and the process may never have been tried, and volatility wasn't calculated. * marks an adsorbed species, (g) a gas and (s) a solid. Formulas show which atoms are joined, and no multiple bonds.", "caveat": "In rev-vdW-DF2's tests of this slab with Cl, CO and an adatom, a finer k-mesh than the energies' moved an energy of adsorption by up to 0.01 eV (0.6%), a wider cell (where the site was the same) by 0.007 eV (0.3%), and more held layers by 0.02 eV (1.1%), where the percentages are of those energies' mean size. Its low work function can bring the program's warning of density in the vacuum, but 7.5 Å more vacuum moved the energies of HN(CH₃)₂, CH₃ and Br by at most 0.001 eV (0.1% of their binding).", "series": ["Thermal ALD on ScSi(010) with SiH2I2, in which the metal's precursor changes", "Thermal ALD on ScSi(010) from Sc(Me-amd)3, in which the co-reactant changes", "Thermal ALD from Sc(Me-amd)3 and SiH2I2, in which the film or its face changes"], "conditions": "Sc(Me-amd)3 at 10 Pa for 2 s, then SiH2I2 at 100 Pa for 10 s, each followed by 5 s in vacuum.", "method": {"slab": "The slab was cut from the crystal at rev-vdW-DF2's lattice (a = 3.975, b = 9.870, c = 3.658 Å), and is 7.6 Å thick, with its lowest 50% of atoms held and Sc and Si outermost. In rev-vdW-DF2 it had the lowest surface energy of 26 endings of 9 low-index faces that aren't polar, each in its smallest cell, at chemical potentials midway between those of the film's equilibria with its two neighbouring solids.", "dft": "Plane-wave PAW DFT in our DFT code. Each adsorbed fragment and each step was calculated alone on a slab about 11 to 14 Å wide. Learned potentials proposed poses and paths, and rev-vdW-DF2 gave the structures and the adsorbates' harmonic vibrations. r²SCAN+rVV10, optB88-vdW and RPBE are single points on those. optB88-vdW is close kin to rev-vdW-DF2, so their agreement shows little. RPBE has no dispersion, and can leave a molecule unbound on those structures, which acts as a false barrier to its landing, so its kinetics means little for bulky precursors.", "network": "The steps were listed by rule: the loss of each ligand, the scissions of small fragments, chosen transfers of H and of ligands, and the ways to volatile products. A step outside that list may be faster. A metal complex or silane that any of our cycles doses is taken only in the pose in which it lands, even where a step makes it on the face. Some have a form that is lower by 0.2 to about 2 eV, so such a step can be far too slow. A larger ligand breaks down only by the one or two routes that a rough search with the learned potential PET-MAD found easiest, and takes H in one order. That choice matters: for one Ru precursor, adding other cycles' carbon fragments cut the growth 7 to 600 times, and the precursor's own deposition thousands of times.", "rates": "Harmonic transition-state theory, on the adsorbates' own modes less a saddle's lowest, with those under 50 cm⁻¹ raised to that, and ideal gases with their full entropy. There's no tunnelling, and equivalent paths count once. Diffusion and a molecule's landing in its adsorbed state are assumed to have no barrier. An atom joins or leaves a solid, with no barrier, as a bare adatom. On a flat face a lone one usually lies well above the solid, so the last ligand may leave more easily at a real step or island. A metal atom can also do so with one of the face's O, as at a kink, and in a further run with one halogen. Either can give etching, which may or may not be real. Where DFT's layers of a compound film's own elements, or of Al or Zn, gather into islands, atoms also pass straight between those and the solids, which can speed etching as well as growth, though a step's values are a lone adatom's. Other atoms first have to leave theirs.", "simulation": "Our own mean-field rate equations, with 15 sites a nm² and nothing fitted to measurements, ran from the clean face for up to 100 cycles. Residues can go on building up for thousands, so even a growth that isn't marked as still changing may later fall, or stop. By-products never return, one with a metal, Si or B but no C or H leaves no faster than its vapour pressure in that functional allows (where it isn't also a reactant, and the calculated solids and 100 Pa of O2 can make it up; RPBE's is often many powers of ten above the others', and can give false etching), and the face keeps its structure. In a cycle, residues stay on top and block the face, and a solid that their chemical potentials favour is only noted. The precursor was also run by itself, on the steps that all its cycles on this face share, and once more with its metal's carbides, nitrides, oxides and phosphides free to grow and one atomic layer of the film within reach. Any carbon of its own can also become graphite, with no barrier, in a third such run, and in no other. In those three its own O, and its N except on a nitride, are crowded as its other fragments are. No other solid has a surface of its own, so the model can miss the growth of an oxide that ends a real window. The cycles ended sooner only where they repeated exactly, or were very slow to integrate. Any others are marked as still changing if their deposit varied by over 5% plus 0.005 atoms a nm² in the last 30, unless they swing. A swing's mean can depend on the time steps. The metal and each calculated compound of the film's two elements can grow, with no barrier to nucleation or to mixing, though a bare metal atom reaches a compound only through its pure solid, and one atomic layer of the earlier film can react in each cycle, or in the whole of a reactant's run by itself. Many windows rest on that depth. Si or B that nothing takes up stays adsorbed, so its dose limits itself by assumption. Bare foreign adatoms that are under 1e-20 a site name no solid, unless the face also holds islands of them, or bare carbon chains.", "crowding": "A fragment's binding weakens as in DFT's layers of it, or of one with the same two or more atoms other than H, and steeply beyond the densest, which a small cell can make too sharp for a large ligand. Any other, and NH3, is raised by the layer's spreading pressure times its van der Waals footprint, and if it's volatile by at most its binding. Any attraction in DFT's layers is left out, unless single atoms gather into islands. A gas with a calculated vapour pressure counts as volatile above 1e-4 Pa, a sharp switch that can itself start or stop the growth. Only this cycle's own layers lend their curves, so another cycle on this face may crowd the same fragment differently. A molecule that may lie on top of the layer takes almost no room, so one that evaporates slowly can pile up past a layer. A metal complex's saddle is raised as its reactants are, and any other by the mean of its two sides. There are no hydrogen bonds between unlike species, so NH3 and H2O are hindered too much. In 5678 of our rev-vdW-DF2 calculations of a fragment or a saddle in a layer of another, made after this rule was chosen, the mean rise was 0.52 eV, and 0.80 eV by this rule, whose mean error was 0.50 eV (77% of the rises' mean size). 40% of those layers were of O, CO, Cl or F, and 75% on pure metals. A full layer can jam, since a step's products need their whole size in it, which can give a false lack of growth. Growth can be very sensitive to those sizes: making one residue 7% smaller cut one cycle's a hundredfold, and giving fragments that differ only in H their own sizes, in place of one, moved some onsets by over 200 K, in several functionals alike. The model also assumes that H crowds only H, that bare metal atoms crowd only each other, that a co-reactant's own O, N, halogen, Si, B, Al or Zn species crowd only each other (but for O beside a halide or oxide precursor), and that all the rest crowd each other. In DFT's layers those groups do crowd each other. The assumption stands in for a real layer's defects and for reactions on top of it, so the groups' amounts can add up to more than a real face holds. One further run has a single group. Where a layer was calculated in two cells, and its lone fragment binds more strongly in the wider one than in the narrower, that gain is left out, as is any smaller repulsion."}, "checks_against_measurements": ["This model missed our pass mark against published processes (70% of each outcome right, and temperatures within 50 K, better than guessing their median and 75% in order). So did an earlier version, whose cases guided its changes. It ran at its own doses, on flat faces, and is fitted to no case, but wasn't built blind to any. Growth counted, self-limited or not, at any temperature that the paper tried, unless one foreign solid stayed favoured. The figures are rev-vdW-DF2's. Its new cases are too few for a pass. Of 6 processes that grew the metal, it grew it in 3, but all of those are just old cases with one more dose. In 6 that grew an oxide or a nitride, it grew no metal, but nothing else either. For 7 precursors, its temperatures of decomposition were a mean 219 K from the published ones (42% of the absolute temperature; +162 K with its sign), or 120 K (23%; +40 K) if their carbon can become graphite, against 85 K for guessing their median. Many of the published ones are only upper bounds, and one is disputed. On the old cases, which are no test of the changes, it grew the metal in 19 of the 24 that did (RPBE in 4, and rev-vdW-DF2 in 2 if every adsorbate crowds every other), and wrongly in 3 of the 11 that didn't. It was off by 78 K (16%; +58 K) in 18 lowest reported temperatures of growth, against 47 K for guessing, and by 267 K (50%; +255 K) in 8 of decomposition, or 126 K (24%; +37 K) with graphite, against 86 K. Temperatures outside 50 to 650 °C count as those ends, and without graphite 9 of the 15 precursors didn't decompose below 650 °C. Most of the processes that grew the metal burn the ligands of Ru, Rh or Ir, and none confirms the model's growth from a chloride, or of a silicide or an aluminide.", "The model also missed our pass mark on published processes for Co, Cu, Ni, Pt, W and four nitrides, with no silicide or aluminide among them. They were listed beforehand, but the model was then changed after runs on closely related cycles, and a few weren't calculated. In rev-vdW-DF2 it grew the metal in 13 of 15 that did (7 if every adsorbate crowds every other, and 4 in RPBE), though two of those were only a Cu precursor's own decomposition. The count stayed at 13 until more of nitrogen's steps were added, which made it 14, but that came after these results had been seen, so the gain is no test. It grew the metal in just 2 of 12 more that had been set aside as poorer tests. It grew a conducting nitride in 2 of 10 that did, and only from 450 °C. Of 28 that gave an oxide, another nitride or nothing, it wrongly grew the conductor in 11 (4 with that crowding), and nothing in 14. With O₂ or O₃ as the only co-reactant, all 12 processes of Co, Cu, Ni and W really gave oxides, but it gave the metal in 7. It was off by a mean 122 K (23% of the absolute temperature; +89 K with its sign) in 11 lowest reported temperatures of growth, most of all on the nitrides, against 79 K for guessing their median. In 11 temperatures of decomposition, many only bounds and none on Cu or Ni, it was off by 264 K (51%; +264 K), or 135 K (26%; +84 K) with graphite, against 66 K. Those figures count as 650 °C the 2 that didn't grow below that, and the 7 that didn't decompose (1 with graphite).", "Against the tabulated enthalpies of 26 whole reactions of 12 precursors (halides, carbonyls and RuO₄), for each molecule of precursor, the mean absolute error was 1.57 eV (47% of the mean size) in rev-vdW-DF2, 1.59 (47%) in r²SCAN+rVV10, 1.94 (57%) in optB88-vdW and 1.76 (52%) in RPBE. Every one was too far uphill in every method, so the methods' spread doesn't show this error. VASP repeated three of them in all but RPBE, and was a further 0.05 to 0.36 eV uphill (2% to 13% of the error). In rev-vdW-DF2, 93 differences between them of over 0.3 eV (5.1 on average) were 15% off, and 95% had the right sign. So rev-vdW-DF2 missed our pass mark (0.5 eV and 15%). For 3 that burn two precursors' ligands, the mean absolute error was 5.53 eV (8.9% of the mean size) in rev-vdW-DF2, 4.46 (7.1%) in r²SCAN+rVV10, 5.67 (9.1%) in optB88-vdW and 4.88 (7.8%) in RPBE. So rev-vdW-DF2 missed our pass mark (the same).", "Against 15 barriers of small molecules on Ru, Rh, Ir and NiAl, derived from measurements (three are those of functionals that match molecular beams, one of them RPBE), the mean absolute error was 0.41 eV (46% of the mean size) in rev-vdW-DF2, 0.50 (55%) in r²SCAN+rVV10, 0.35 (39%) in optB88-vdW and 0.16 (18%) in RPBE. On average rev-vdW-DF2 put the 7 from the gas 0.56 eV (77%) too low, the 5 splittings on the surface 0.29 eV (31%) too low and the 3 recombinations 0.28 eV (22%) too high. In rev-vdW-DF2, 29 differences between them of over 0.2 eV (0.87 on average) were 58% off, and 86% had the right sign. So rev-vdW-DF2 missed our pass mark (0.2 eV and 25%, with differences under 50% off and 85% right in sign). RPBE met it. Trends between faces are barely tested. No measured case had a halogen, a precursor or a large ligand, or was on Mo or a silicide.", "Against 9 binding energies of H, O and small molecules on Ru, Rh and Ir, derived from measurements, the mean absolute error was 0.33 eV (29% of the mean size) in rev-vdW-DF2, 0.49 (43%) in r²SCAN+rVV10, 0.33 (29%) in optB88-vdW and 0.29 (25%) in RPBE. In rev-vdW-DF2, all of them were too strong. RPBE's error is mostly that of NH₃ and two alkanes, which it binds too weakly or not at all. In rev-vdW-DF2, 7 differences between them of over 0.2 eV (0.61 on average) were 25% off, and 100% had the right sign. So rev-vdW-DF2 missed our pass mark (0.2 eV and 25%, with differences under 50% off and 85% right in sign). Trends between faces are barely tested. No measured case had a halogen, a precursor or a large ligand, or was on Mo or a compound."], "this_network": {"fragments": 78, "steps": {"with a saddle": 103, "with no saddle on their lowest proposed path": 5, "with an estimated top": 7, "dropped, since a fragment of theirs falls apart by itself": 7}, "layers": 17}, "how_steps_are_given": "Each functional's list is the reaction energy and the barrier (electronic, in eV), and log10 of the rate constant per second at 200, 300 and 400 °C. All are for the bare face, and count from reactants that lie apart, so crowding changes them. A rate is the constant times each reactant's coverage, and a landing's is for one site at its dose's pressure. The bonds and the prefactor are rev-vdW-DF2's, and the prefactor goes with the electronic barrier at 300 °C. The lists of fastest steps rank only scissions, chosen transfers and desorption, and not additions or most other reverse steps, which may be faster.", "cycle": {"simulation": "rev-vdW-DF2's at 450 °C", "outcome": "self-limited growth, with solid SiC favoured", "its last cycle's balance for each Sc atom, to two figures, without traces but with side reactions, which an endless supply of gas can make huge": "Sc(Me-amd)3(g) + 3200 SiH2I2(g) → ScSi(s) + 1.8 SiHI3(g) + 3200 SiI2(g) + 4 C2H2(g) + 4 HCN(g) + 3200 H2(g) + 0.98 N2(g) + 0.14 I(g)", "doubt": "For its gases to leave at 450 °C, the model's crowding has to weaken their binding: SiI2's by at least 2.3 eV and SiHI3's by at least 4.5 eV. On a real face they may stay, or react in another way.", "route": "One closed route along that cycle's net flows, for one unit of ScSi. Others run beside it, so its net reaction needn't be the balance.", "net": {"reaction": "Sc(Me-amd)3(g) + 3 SiH2I2(g) → ScSi(s) + 2 SiHI3(g) + 4 C2H2(g) + 4 HCN(g) + 19/2 H2(g) + N2(g)", "electronic energy, and free energy at 200, 300 and 400 °C with each gas at 1 bar, in eV": {"rev-vdW-DF2": [20.63, 7.47, 5.22, 2.95], "r²SCAN+rVV10": [22.44, 9.27, 7.03, 4.76], "optB88-vdW": [20.32, 7.16, 4.91, 2.64], "RPBE": [18.08, 4.91, 2.67, 0.4]}, "agreement": "The functionals agree on the sign at 300 °C, where they differ by up to 4.36 eV, or 88% of its mean size.", "by_other_methods": {"about": "Enthalpy at 298 K, partly from measurement. The gases and the solid's free atoms are in each method, in Gaussians, with rev-vdW-DF2's vibrations. The atoms condense by their elements' measured enthalpies of sublimation (CRC Handbook, 2000), and a compound forms from its elements in rev-vdW-DF2. It has no spin–orbit coupling, whose lowering of a heavy atom would put deposition further downhill. No rate or simulation uses it. Against the tabulated enthalpies of 12 reductions of gaseous halides and oxides by H₂, the mean absolute error was 0.46 eV (20% of the mean size) in ωB97M-V, 0.55 (23%) in ωB97M(2) and 0.35 (15%) in CCSD(T). So ωB97M-V missed our pass mark (0.5 eV and 15%). On the 26 reactions by which the slabs' methods were checked, the mean absolute error was 0.72 eV (21% of the mean size) in ωB97M-V, 0.85 (25%) in ωB97M(2) and 0.32 (9.4%) in CCSD(T). On the 3 that burn ligands, the mean absolute error was 1.68 eV (2.7% of the mean size) in ωB97M-V, 1.68 (2.7%) in ωB97M(2) and 0.32 (2.1%) in CCSD(T) (on the 1 that gave a value). No scored case had Rh or Ir.", "enthalpy_at_25_°C_eV": {"ωB97M-V": 17.74, "ωB97M(2)": 17.2}}}, "doses": [{"dose": "Sc(Me-amd)3", "sum": "Sc(Me-amd)3(g) → Sc(CH3NC(CH3)NCH2)(Me-amd)* + 2 HCN(g) + 4 H2(g) + C2*", "steps": [{"step": "Sc(Me-amd)3(g) → Sc(Me-amd)3*", "rev-vdW-DF2": [-4.05, 0.0, 3.7, 3.6, 3.6], "r²SCAN+rVV10": [-4.23, 0.0, 3.7, 3.6, 3.6], "optB88-vdW": [-4.31, 0.0, 3.7, 3.6, 3.6], "RPBE": [-0.87, 0.0, 2.0, 0.5, -0.4]}, {"step": "Sc(Me-amd)3* → Sc(CH3NC(CH3)NCH2)(Me-amd)2* + H*", "rev-vdW-DF2": [0.03, 1.11, 3.8, 5.6, 6.8], "r²SCAN+rVV10": [0.01, 1.21, 2.7, 4.6, 6.0], "optB88-vdW": [-0.02, 1.13, 3.6, 5.4, 6.6], "RPBE": [0.03, 1.17, 3.2, 5.0, 6.3], "bonds_at_the_saddle": "C–H 1.72 Å", "log10_prefactor": 15.3}, {"step": "Sc(CH3NC(CH3)NCH2)(Me-amd)2* → Sc(Me-amd)2* + CH3NC(CH3)NCH2*", "rev-vdW-DF2": [-0.38, 0.78, 4.2, 5.5, 6.4], "r²SCAN+rVV10": [-0.25, 0.84, 3.6, 5.0, 6.0], "optB88-vdW": [-0.34, 0.73, 4.8, 6.0, 6.8], "RPBE": [-0.52, 0.88, 3.2, 4.6, 5.7], "bonds_at_the_saddle": "Sc–N 3.22 Å", "log10_prefactor": 12.4}, {"step": "Sc(Me-amd)2* → Sc(CH3NC(CH3)NCH2)(Me-amd)* + H*", "rev-vdW-DF2": [0.05, 0.97, 4.0, 5.5, 6.6], "r²SCAN+rVV10": [0.01, 1.01, 3.6, 5.2, 6.3], "optB88-vdW": [-0.01, 1.0, 3.7, 5.3, 6.4], "RPBE": [0.06, 1.08, 2.9, 4.5, 5.8], "bonds_at_the_saddle": "C–H 1.68 Å", "log10_prefactor": 14.0}, {"step": "CH3NC(CH3)NCH2* → CH3NC(CH3)N* + CH2*", "rev-vdW-DF2": [-0.04, 1.3, 0.6, 2.9, 4.5], "r²SCAN+rVV10": [-0.09, 1.41, -0.6, 1.9, 3.7], "optB88-vdW": [-0.08, 1.22, 1.4, 3.6, 5.1], "RPBE": [-0.13, 0.7, 3.0, 4.7], "bonds_at_the_saddle": "C–N 2.28 Å", "log10_prefactor": 14.3}, {"step": "CH3NC(CH3)N* → CH3CNCH3* + N*", "rev-vdW-DF2": [0.52, 1.04, 1.6, 3.4, 4.7], "r²SCAN+rVV10": [0.6, 1.09, 1.1, 3.0, 4.3], "optB88-vdW": [0.5, 1.04, 1.5, 3.3, 4.6], "RPBE": [0.79, 1.46, -2.9, -0.3, 1.5], "bonds_at_the_saddle": "C–N 1.95 Å", "log10_prefactor": 12.5}, {"step": "CH3CNCH3* → CH3NCCH2* + H*", "rev-vdW-DF2": [-0.31, 0.74, 5.6, 6.7, 7.4], "r²SCAN+rVV10": [-0.33, 0.8, 5.0, 6.1, 7.0], "optB88-vdW": [-0.32, 0.76, 5.4, 6.5, 7.3], "RPBE": [0.05, 1.14, 1.3, 3.1, 4.4], "bonds_at_the_saddle": "C–H 1.71 Å", "log10_prefactor": 13.1}, {"step": "CH3NCCH2* → CH3NCCH* + H*", "rev-vdW-DF2": [-0.14, 0.87, 5.5, 6.9, 7.8], "r²SCAN+rVV10": [-0.17, 0.9, 5.1, 6.6, 7.6], "optB88-vdW": [-0.21, 0.82, 6.0, 7.3, 8.2], "RPBE": [-0.19, 0.87, 5.4, 6.8, 7.8], "bonds_at_the_saddle": "C–H 1.86 Å", "log10_prefactor": 14.5}, {"step": "CH3NCCH* → CH3N* + CHC*", "rev-vdW-DF2": [0.88, 1.4, -0.9, 1.6, 3.3], "r²SCAN+rVV10": [0.93, 1.47, -1.7, 0.9, 2.8], "optB88-vdW": [0.81, 1.34, -0.3, 2.1, 3.7], "RPBE": [0.96, 1.49, -1.9, 0.7, 2.6], "bonds_at_the_saddle": "C–N 2.18 Å", "log10_prefactor": 13.8}, {"step": "CH3N* → CH2N* + H*", "rev-vdW-DF2": [-0.01, 0.71, 7.3, 8.3, 9.0], "r²SCAN+rVV10": [-0.01, 0.77, 6.7, 7.8, 8.6], "optB88-vdW": [-0.07, 0.71, 7.2, 8.3, 9.0], "RPBE": [-0.14, 0.65, 7.9, 8.8, 9.5], "bonds_at_the_saddle": "C–H 1.69 Å", "log10_prefactor": 14.5}, {"step": "CH2N* → HCN* + H*", "rev-vdW-DF2": [0.19, 0.78, 5.9, 7.1, 7.9], "r²SCAN+rVV10": [0.18, 0.86, 5.0, 6.4, 7.3], "optB88-vdW": [0.11, 0.78, 5.9, 7.1, 7.9], "RPBE": [0.17, 0.87, 4.9, 6.3, 7.2], "bonds_at_the_saddle": "C–H 1.60 Å", "log10_prefactor": 13.9}, {"step": "CHC* → C2* + H*", "rev-vdW-DF2": [-0.18, 0.83, 5.2, 6.5, 7.5], "r²SCAN+rVV10": [-0.22, 0.86, 4.8, 6.2, 7.2], "optB88-vdW": [-0.19, 0.89, 4.5, 6.0, 7.0], "RPBE": [-0.1, 0.98, 3.6, 5.2, 6.3], "bonds_at_the_saddle": "C–H 1.62 Å", "log10_prefactor": 13.8}, {"step": "CH2* → CH* + H*", "rev-vdW-DF2": [-0.17, 0.93, 4.3, 5.8, 6.9], "r²SCAN+rVV10": [-0.21, 1.01, 3.5, 5.1, 6.3], "optB88-vdW": [-0.22, 0.93, 4.3, 5.8, 6.9], "RPBE": [-0.18, 1.0, 3.5, 5.2, 6.3], "bonds_at_the_saddle": "C–H 1.65 Å", "log10_prefactor": 14.0}, {"step": "CH* → C* + H*", "rev-vdW-DF2": [0.51, 1.23, 0.9, 3.0, 4.5], "r²SCAN+rVV10": [0.59, 1.33, -0.1, 2.2, 3.8], "optB88-vdW": [0.5, 1.21, 1.2, 3.2, 4.7], "RPBE": [0.7, 0.3, 2.5, 4.1], "bonds_at_the_saddle": "C–H 1.84 Å", "log10_prefactor": 13.8}, {"step": "C* + N* → CN*", "rev-vdW-DF2": [-0.91, 1.04, 2.2, 4.1, 5.5], "r²SCAN+rVV10": [-1.04, 1.02, 2.4, 4.3, 5.6], "optB88-vdW": [-0.96, 1.01, 2.5, 4.4, 5.7], "RPBE": [-1.39, 0.86, 4.1, 5.7, 6.8], "bonds_at_the_saddle": "C–N 2.06 Å", "log10_prefactor": 13.2}, {"step": "CN* + H* → HCN*", "rev-vdW-DF2": [0.59, 1.15, 0.8, 2.9, 4.3], "r²SCAN+rVV10": [0.69, 1.25, -0.4, 1.9, 3.5], "optB88-vdW": [0.64, 1.23, -0.2, 2.1, 3.7], "RPBE": [0.65, 1.23, -0.1, 2.1, 3.7], "bonds_at_the_saddle": "C–H 1.42 Å", "log10_prefactor": 13.0}, {"step": "HCN* → HCN(g)", "times": "2", "rev-vdW-DF2": [1.78, 1.78, -2.2, 1.1, 3.3], "r²SCAN+rVV10": [1.89, 1.89, -3.3, 0.1, 2.5], "optB88-vdW": [1.86, 1.86, -3.0, 0.3, 2.7], "RPBE": [1.28, 1.28, 3.1, 5.4, 7.0], "log10_prefactor": 16.7}, {"step": "2 H* → H2*", "times": "4", "rev-vdW-DF2": [0.55, 1.13, 2.1, 4.2, 5.7], "r²SCAN+rVV10": [0.62, 1.21, 1.3, 3.5, 5.1], "optB88-vdW": [0.6, 1.19, 1.5, 3.7, 5.2], "RPBE": [0.55, 1.19, 1.5, 3.7, 5.2], "bonds_at_the_saddle": "H–H 1.36 Å", "log10_prefactor": 14.1}, {"step": "H2* → H2(g)", "times": "4", "rev-vdW-DF2": [0.22, 0.22, 11.9, 12.1, 12.3], "r²SCAN+rVV10": [0.24, 0.24, 11.7, 11.9, 12.1], "optB88-vdW": [0.22, 0.22, 11.8, 12.1, 12.2], "RPBE": [0.05, 0.05, 13.0, 13.1, 13.1], "log10_prefactor": 14.0}]}, {"dose": "SiH2I2", "sum": "Sc(CH3NC(CH3)NCH2)(Me-amd)* + 3 SiH2I2(g) + C2* → ScSi(s) + 2 SiHI3(g) + 4 C2H2(g) + 2 HCN(g) + 11/2 H2(g) + N2(g)", "steps": [{"step": "Sc(CH3NC(CH3)NCH2)(Me-amd)* → Sc(Me-amd)* + CH3NC(CH3)NCH2*", "rev-vdW-DF2": [1.68, 2.13, -9.7, -5.8, -3.1], "r²SCAN+rVV10": [1.64, 2.12, -9.6, -5.8, -3.0], "optB88-vdW": [1.69, 2.1, -9.4, -5.6, -2.9], "RPBE": [1.36, 2.08, -9.1, -5.4, -2.7], "bonds_at_the_saddle": "Sc–N 3.59 Å", "log10_prefactor": 12.9}, {"step": "Sc(Me-amd)* → Sc(CH3NC(CH3)NCH2)* + H*", "rev-vdW-DF2": [0.11, 1.01, 3.6, 5.2, 6.3], "r²SCAN+rVV10": [0.11, 1.07, 2.9, 4.6, 5.8], "optB88-vdW": [0.07, 1.01, 3.6, 5.2, 6.3], "RPBE": [0.16, 1.1, 2.6, 4.4, 5.6], "bonds_at_the_saddle": "C–H 1.71 Å", "log10_prefactor": 14.1}, {"step": "Sc(CH3NC(CH3)NCH2)* → Sc* + CH3NC(CH3)NCH2*", "rev-vdW-DF2": [1.33, 1.63, -4.8, -1.7, 0.4], "r²SCAN+rVV10": [1.5, 1.83, -6.8, -3.5, -1.1], "optB88-vdW": [1.31, 1.59, -4.3, -1.4, 0.7], "RPBE": [1.13, 1.56, -4.0, -1.1, 0.9], "bonds_at_the_saddle": "Sc–N 4.23 Å", "log10_prefactor": 12.6}, {"step": "CH3NC(CH3)NCH2* → CH3NC(CH3)N* + CH2*", "times": "2", "values": "as above"}, {"step": "CH3NC(CH3)N* → CH3CNCH3* + N*", "times": "2", "values": "as above"}, {"step": "CH3CNCH3* → CH3NCCH2* + H*", "times": "2", "values": "as above"}, {"step": "CH3NCCH2* → CH3NCCH* + H*", "times": "2", "values": "as above"}, {"step": "CH3NCCH* → CH3N* + CHC*", "times": "2", "values": "as above"}, {"step": "SiH2I2(g) → SiH2I2*", "times": "3", "rev-vdW-DF2": [-3.23, 0.0, 4.7, 4.6, 4.6], "r²SCAN+rVV10": [-3.31, 0.0, 4.7, 4.6, 4.6], "optB88-vdW": [-3.42, 0.0, 4.7, 4.6, 4.6], "RPBE": [-2.25, 0.0, 4.7, 4.6, 4.6]}, {"step": "SiH2I2* → SiH2* + 2 I*, with no saddle by assumption", "times": "3", "note": "Many starts of SiH2I2* fell apart as they relaxed on the learned potential PET-MAD, so the simulation lets it split and rejoin with no saddle, beside any path that has one. DFT didn't test that.", "reaction_energy_eV": {"rev-vdW-DF2": -1.64, "r²SCAN+rVV10": -1.86, "optB88-vdW": -1.56, "RPBE": -1.69}}, {"step": "CH3N* → CH2N* + H*", "times": "2", "values": "as above"}, {"step": "CH2N* → HCN* + H*", "times": "2", "values": "as above"}, {"step": "HCN* → HCN(g)", "times": "2", "values": "as above"}, {"step": "SiH2* → SiH* + H*", "times": "3", "rev-vdW-DF2": [-0.46, 0.2, 11.2, 11.6, 11.8], "r²SCAN+rVV10": [-0.52, 0.22, 11.0, 11.4, 11.7], "optB88-vdW": [-0.5, 0.22, 11.1, 11.5, 11.7], "RPBE": [-0.5, 0.22, 11.0, 11.4, 11.7], "bonds_at_the_saddle": "Si–H 2.05 Å", "log10_prefactor": 13.3}, {"step": "CH2* → CH* + H*", "times": "2", "values": "as above"}, {"step": "SiH* → Si* + H*", "rev-vdW-DF2": [-0.17, 0.4, 9.0, 9.7, 10.2], "r²SCAN+rVV10": [-0.24, 0.42, 8.8, 9.5, 10.1], "optB88-vdW": [-0.21, 0.41, 8.9, 9.6, 10.1], "RPBE": [-0.25, 0.41, 8.9, 9.6, 10.2], "bonds_at_the_saddle": "Si–H 2.40 Å", "log10_prefactor": 13.2}, {"step": "C2* + H* → CHC*", "rev-vdW-DF2": [0.18, 1.01, 2.5, 4.3, 5.6], "r²SCAN+rVV10": [0.22, 1.09, 1.6, 3.6, 5.0], "optB88-vdW": [0.19, 1.08, 1.7, 3.7, 5.1], "RPBE": [0.1, 1.08, 1.7, 3.7, 5.1], "bonds_at_the_saddle": "C–H 1.62 Å", "log10_prefactor": 13.2}, {"step": "CHC* + H* → C2H2*", "times": "3", "rev-vdW-DF2": [-0.19, 0.78, 4.8, 6.2, 7.2], "r²SCAN+rVV10": [-0.16, 0.84, 4.1, 5.7, 6.8], "optB88-vdW": [-0.07, 0.82, 4.3, 5.8, 6.9], "RPBE": [-0.09, 0.85, 4.0, 5.5, 6.6], "bonds_at_the_saddle": "C–H 1.70 Å", "log10_prefactor": 13.0}, {"step": "SiH* + 3 I* → SiHI3(g)", "times": "2", "note": "No minimum was found for SiHI3*, whose pieces stand for it.", "rev-vdW-DF2": [6.99, 6.99, -57.6, -44.7, -35.7], "r²SCAN+rVV10": [7.46, 7.46, -62.6, -48.8, -39.2], "optB88-vdW": [7.2, 7.2, -59.8, -46.5, -37.2], "RPBE": [5.97, 5.97, -46.7, -35.7, -28.0], "log10_prefactor": 16.7}, {"step": "2 CH* → C2H2*", "rev-vdW-DF2": [-0.28, 1.08, 1.3, 3.4, 4.8], "r²SCAN+rVV10": [-0.15, 1.21, -0.1, 2.2, 3.8], "optB88-vdW": [-0.2, 1.11, 1.0, 3.1, 4.5], "RPBE": [-0.19, 1.17, 0.4, 2.6, 4.1], "bonds_at_the_saddle": "C–C 2.27 Å", "log10_prefactor": 12.9}, {"step": "C2H2* → C2H2(g)", "times": "4", "rev-vdW-DF2": [2.1, 2.1, -4.8, -1.0, 1.6], "r²SCAN+rVV10": [2.21, 2.21, -6.0, -2.0, 0.8], "optB88-vdW": [2.05, 2.05, -4.3, -0.6, 2.0], "RPBE": [1.4, 1.4, 2.6, 5.1, 6.9], "log10_prefactor": 17.4}, {"step": "2 H* → H2*", "times": "11/2", "values": "as above"}, {"step": "H2* → H2(g)", "times": "11/2", "values": "as above"}, {"step": "2 N* → N2*", "note": "Its lowest proposed path had no saddle. Any further barrier is the height of a pose on that path over the lowest one.", "rev-vdW-DF2": [1.14, -0.7, 1.8, 3.6], "r²SCAN+rVV10": [1.19, 1.27, -0.4, 2.1, 3.8], "optB88-vdW": [1.19, 1.34, -1.2, 1.4, 3.2], "RPBE": [0.78, 1.22, 0.1, 2.5, 4.1], "log10_prefactor": 13.2}, {"step": "N2* → N2(g)", "rev-vdW-DF2": [0.76, 0.76, 8.2, 9.5, 10.4], "r²SCAN+rVV10": [0.73, 0.73, 8.6, 9.8, 10.7], "optB88-vdW": [0.82, 0.82, 7.6, 9.0, 10.0], "RPBE": [0.24, 0.24, 13.0, 13.1, 13.1], "log10_prefactor": 16.2}, {"step": "Sc* → Sc(s)", "reaction_energy_eV": {"rev-vdW-DF2": -1.38, "r²SCAN+rVV10": -1.45, "optB88-vdW": -1.35, "RPBE": -1.39}}, {"step": "Sc(s) + Si* → ScSi(s)", "reaction_energy_eV": {"rev-vdW-DF2": -1.31, "r²SCAN+rVV10": -1.31, "optB88-vdW": -1.24, "RPBE": -1.1}}]}]}, "competing_reactions": {"fastest_steps_of_each_reactant_and_ligand": {"Sc(Me-amd)3*": [{"step": "Sc(Me-amd)3* → Sc(CH3NC(CH3)NCH2)(Me-amd)2* + H*", "values": "as above"}, {"step": "Sc(Me-amd)3* → Sc(Me-amd)2* + Me-amd*", "note": "Its top is the highest of several saddles.", "rev-vdW-DF2": [-0.8, 0.88, 3.3, 4.8, 5.9], "r²SCAN+rVV10": [-0.72, 0.92, 2.9, 4.5, 5.6], "optB88-vdW": [-0.76, 0.85, 3.7, 5.1, 6.1], "RPBE": [-1.05, 0.87, 3.5, 4.9, 6.0], "bonds_at_the_saddle": "Sc–N 3.28 Å", "log10_prefactor": 12.6}, {"step": "Sc(Me-amd)3* + H* → Sc(Me-amd)2* + HMe-amd*", "note": "Its top is the highest of several saddles.", "rev-vdW-DF2": [0.46, 1.55, -3.4, -0.6, 1.4], "r²SCAN+rVV10": [0.64, 1.64, -4.4, -1.4, 0.8], "optB88-vdW": [0.56, 1.64, -4.4, -1.3, 0.8], "RPBE": [0.28, 1.62, -4.1, -1.1, 1.0], "bonds_at_the_saddle": "Sc–N 2.26 Å, N–H 1.37 Å", "log10_prefactor": 13.1}, {"step": "Sc(Me-amd)3* → Sc(Me-amd)3(g)", "rev-vdW-DF2": [4.05, 4.05, -19.2, -11.8, -6.7], "r²SCAN+rVV10": [4.23, 4.23, -21.1, -13.4, -8.0], "optB88-vdW": [4.31, 4.31, -21.9, -14.1, -8.6], "RPBE": [0.87, 0.87, 13.0, 13.1, 13.1], "log10_prefactor": 23.8}], "SiH2I2*": [{"step": "SiH2I2* → SiH2I* + I*", "note": "Its lowest proposed path had no saddle. Any further barrier is the height of a pose on that path over the lowest one.", "rev-vdW-DF2": [-0.91, 0.0, 13.0, 13.1, 13.1], "r²SCAN+rVV10": [-1.01, 0.0, 13.0, 13.1, 13.1], "optB88-vdW": [-0.82, 0.0, 13.0, 13.1, 13.1], "RPBE": [-0.85, 0.0, 13.0, 13.1, 13.1], "log10_prefactor": 13.1}, {"step": "SiH2I2* → SiH2* + 2 I*, with no saddle by assumption", "values": "as above"}, {"step": "SiH2I2* → SiHI2* + H*", "rev-vdW-DF2": [0.28, 0.31, 10.4, 11.0, 11.3], "r²SCAN+rVV10": [0.33, 0.39, 9.7, 10.3, 10.7], "optB88-vdW": [0.34, 0.39, 9.7, 10.3, 10.7], "RPBE": [0.37, 0.48, 8.7, 9.5, 10.1], "bonds_at_the_saddle": "Si–H 2.31 Å", "log10_prefactor": 13.7}, {"step": "SiH2I2* → SiH2I2(g)", "rev-vdW-DF2": [3.23, 3.23, -17.4, -11.5, -7.4], "r²SCAN+rVV10": [3.31, 3.31, -18.2, -12.2, -8.0], "optB88-vdW": [3.42, 3.42, -19.5, -13.2, -8.9], "RPBE": [2.25, 2.25, -7.0, -2.9, -0.1], "log10_prefactor": 16.9}], "Me-amd*": [{"step": "Me-amd* → CH3NC(CH3)NCH2* + H*", "rev-vdW-DF2": [0.45, 1.42, -0.4, 1.9, 3.6], "r²SCAN+rVV10": [0.49, 1.54, -1.6, 0.9, 2.7], "optB88-vdW": [0.4, 1.45, -0.7, 1.7, 3.4], "RPBE": [0.57, 1.53, -1.6, 0.9, 2.7], "bonds_at_the_saddle": "C–H 1.84 Å", "log10_prefactor": 14.4}, {"step": "Me-amd* → CH3CNCH3* + CH3N*", "rev-vdW-DF2": [0.76, 1.65, -4.0, -1.2, 0.8], "r²SCAN+rVV10": [0.86, 1.8, -5.7, -2.6, -0.3], "optB88-vdW": [0.73, 1.56, -3.2, -0.5, 1.5], "RPBE": [0.98, 2.02, -8.0, -4.5, -2.0], "bonds_at_the_saddle": "N–C 2.12 Å", "log10_prefactor": 13.3}]}, "the_precursor_alone": {"about": "One dose and purge of the precursor on the clean face at 400 °C, in rev-vdW-DF2's simulation.", "gases_given_off_less_taken_up_per_nm2": {"H2(g)": 4.3, "Sc(Me-amd)3(g)": -0.99, "HCN(g)": 0.64, "C2H2(g)": 0.068, "CH3NC(CH3)NCH2(g)": 0.02, "CH3NCCH2(g)": 0.012, "CH3CHNCH3(g)": 0.0064}, "left_on_each_nm2": {"C2*": 1.2, "N*": 1.1, "Sc(CH3NC(CH3)NCH2)(Me-amd)*": 0.98, "C*": 0.26, "CN*": 0.17, "CH3NCCH*": 0.06}, "one_of_its_routes": "Sc(Me-amd)3(g) → Sc(CH3NC(CH3)NCH2)(Me-amd)* + HCN(g) + 9/2 H2(g) + 3/2 C2* + N*", "steps": [{"step": "Sc(Me-amd)3(g) → Sc(Me-amd)3*", "values": "as above"}, {"step": "Sc(Me-amd)3* → Sc(CH3NC(CH3)NCH2)(Me-amd)2* + H*", "values": "as above"}, {"step": "Sc(CH3NC(CH3)NCH2)(Me-amd)2* → Sc(Me-amd)2* + CH3NC(CH3)NCH2*", "values": "as above"}, {"step": "Sc(Me-amd)2* → Sc(CH3NC(CH3)NCH2)(Me-amd)* + H*", "values": "as above"}, {"step": "CH3NC(CH3)NCH2* → CH3NC(CH3)N* + CH2*", "values": "as above"}, {"step": "CH3NC(CH3)N* → CH3CNCH3* + N*", "values": "as above"}, {"step": "CH3CNCH3* → CH3NCCH2* + H*", "values": "as above"}, {"step": "CH3NCCH2* → CH3NCCH* + H*", "values": "as above"}, {"step": "CH3NCCH* → CH3N* + CHC*", "values": "as above"}, {"step": "CH3N* → CH2N* + H*", "values": "as above"}, {"step": "CH2N* → HCN* + H*", "values": "as above"}, {"step": "HCN* → HCN(g)", "values": "as above"}, {"step": "CH2* → CH* + H*", "values": "as above"}, {"step": "CH* → C* + H*", "times": "1/2", "values": "as above"}, {"step": "CH* + C* → CHC*", "times": "1/2", "rev-vdW-DF2": [-0.6, 1.1, 1.7, 3.7, 5.1], "r²SCAN+rVV10": [-0.58, 1.15, 1.1, 3.3, 4.8], "optB88-vdW": [-0.62, 1.08, 1.9, 3.9, 5.3], "RPBE": [-0.8, 0.97, 3.1, 4.9, 6.1], "bonds_at_the_saddle": "C–C 2.33 Å", "log10_prefactor": 13.4}, {"step": "CHC* → C2* + H*", "times": "3/2", "values": "as above"}, {"step": "2 H* → H2*", "times": "9/2", "values": "as above"}, {"step": "H2* → H2(g)", "times": "9/2", "values": "as above"}]}, "by_thermodynamics": {"about": "Each reactant's most favourable overall reaction by itself or with the film, whatever its rate, among the calculated solids and this network's gases, by rev-vdW-DF2's free energy at 300 °C.", "Sc(Me-amd)3": {"reaction": "12 ScSi(s) + Sc(Me-amd)3(g) → 7 ScH2(s) + 6 ScN(s) + 12 SiC(s) + 13/2 H2(g)", "electronic energy, and free energy at 200, 300 and 400 °C with each gas at 1 bar, in eV": {"rev-vdW-DF2": [-19.26, -23.01, -23.17, -23.35], "r²SCAN+rVV10": [-21.31, -25.06, -25.21, -25.4], "optB88-vdW": [-21.29, -25.04, -25.2, -25.38], "RPBE": [-10.32, -14.07, -14.22, -14.41]}, "agreement": "The functionals agree on the sign at 300 °C, where they differ by up to 10.99 eV, or 50% of its mean size."}, "SiH2I2": {"reaction": "2/3 ScSi(s) + SiH2I2(g) → 2/3 ScI3(s) + 5/3 Si(s) + H2(g)", "electronic energy, and free energy at 200, 300 and 400 °C with each gas at 1 bar, in eV": {"rev-vdW-DF2": [-1.97, -1.68, -1.62, -1.57], "r²SCAN+rVV10": [-2.12, -1.83, -1.77, -1.72], "optB88-vdW": [-2.22, -1.92, -1.86, -1.81], "RPBE": [-0.98, -0.69, -0.63, -0.58]}, "agreement": "The functionals agree on the sign at 300 °C, where they differ by up to 1.23 eV, or 84% of its mean size."}}, "decomposition_in_the_gas": {"method": "Single points in Gaussian bases in our DFT code, on PBE0-D3(BJ) structures, for the single steps that a search with the learned potential OrbMol-v2 found likeliest. Saddles have transition-state theory's rates, and bonds that break without one a ceiling, from rejoining at every collision. The rates are for 10 Pa of the vapour in 100 Pa of N2, and are forward ones alone, so less is lost where the products rejoin. Surfaces, chains and routes of several steps aren't counted, and can be far faster. Against 5 measured rates of silanes' and aluminium alkyls' eliminations at high pressure, the rates were off by a mean factor of 18.1 in ωB97M-V, 19.8 in PBE0-D3(BJ) and 86.0 in r²SCAN-D4. As free-energy barriers, in ωB97M-V, 8 differences between them of over 0.2 eV (0.68 on average) were 29% off, and 100% had the right sign. So ωB97M-V missed our pass mark (tenfold, with differences under 50% off and 85% right in sign). No transition metal's rate was checked, nor the slowing at low pressure. These rates aren't in the simulation.", "Sc(Me-amd)3": {"fastest_at_400_°C": "Sc(Me-amd)3 → Sc(CH3NC(CH2)NCH3)(Me-amd) + HMe-amd", "log10 of a ceiling on the calculated channels' forward rate per second at 200, 300 and 400 °C": {"ωB97M-V": [-11.9, -6.5, -2.8], "PBE0-D3(BJ)": [-10.9, -5.7, -2.0], "r²SCAN-D4": [-10.8, -5.7, -2.0], "ωB97M(2)": [-12.3, -6.8, -3.0]}}, "SiH2I2": {"fastest_at_400_°C": "SiH2I2 → SiHI + HI", "log10 of the calculated channels' forward rate per second at 200, 300 and 400 °C": {"ωB97M-V": [-13.2, -8.7, -5.7], "PBE0-D3(BJ)": [-14.2, -9.5, -6.2], "r²SCAN-D4": [-14.1, -9.3, -6.1], "ωB97M(2)": [-13.8, -9.3, -6.1], "CCSD(T)": [-13.5, -9.0, -5.8]}}}}, "simulated_growth": {"about": "Simulated every 25 °C. Growth is the metal's atoms a nm² in the last cycle, and counts from 0.15. It's unlimited, as in chemical vapour deposition, if it's over 30 or if a dose of the precursor by itself still deposits over a quarter as much after 200 to 1,900 s of it, on the shared steps, which lack any traps or routes that this cycle's add. That deposit may then still be changing, by tenfold or more. What one reactant deposits otherwise is named at about that share, and etching is a net loss of the metal. Such rates assume an endless supply of gas. Self-limited growth needn't be saturated, since the cycle may clear the residues that stop a reactant by itself. A window is where growth is self-limited, the metal's share of the deposit is within 9 at.% of the film's, the precursor doesn't go on depositing with its residues, and no foreign solid is named. One is named only if it's favoured at the end of every dose (in unlimited growth, of the precursor's), among the elements and the incomplete set of compounds, nearly all binary, that were calculated. The face also has to hold over one atom a nm² of each of its foreign elements, even if only in whole ligands, so a solid may be favoured within a window too. Of several, the one that gains most for each of its atoms is named, though another may be more stable. All four functionals put every checked deposition from a halide, a carbonyl or RuO4 too far uphill, by about half of its enthalpy's mean size, so a lack of growth, or etching, may be false even where they agree.", "doubt": "The precursor's carbon has no sink in the model's main runs, so any that stays shuts the face, and limits the growth by assumption. A lack of deposition by the precursor alone, or a window's upper end, is therefore no sign that it's stable. In the other limit, if its carbon can also become graphite with no barrier, which may be too easy, the precursor alone first goes on depositing at 475 °C in rev-vdW-DF2. Only bare C atoms and chains become graphite, so any other fragments can jam the face, and delay that by over 100 K. ", "rev-vdW-DF2": {"outcomes": {"50 to 125 °C": "no growth of ScSi, with solid SiC favoured", "150 to 200 °C": "no growth of ScSi, with solid C favoured", "225 to 425 °C": "no growth of ScSi, with solid SiC favoured", "450 to 650 °C": "self-limited growth, with solid SiC favoured"}, "°C": [100, 150, 200, 250, 300, 350, 400], "Sc in a cycle": [0, 0, 0, 0, 0, 0, 0.018], "Si in a cycle": [0, 0, 0, 0, 0, 0, 0.018], "Sc from the precursor alone, with no sink for its carbon": [0, 0, 0, 0, 0, 0, 0.0056], "Sc from the precursor alone, if its residues can form solids, and its carbon graphite, with no barrier": [0, 0, 0, 0, 0, 0, 0.0086], "C left in broken ligands by its first dose": [4.5, 4.1, 4.6, 7.5, 7.5, 7.5, 7.0], "at_400_°C_where_the_cycles_give_no_growth": {"left_on_each_nm2": {"Si*": 17, "N*": 4.7, "Sc(CH3NC(CH3)NCH2)(Me-amd)*": 0.93, "C2*": 0.092}}}, "r²SCAN+rVV10": {"outcomes": {"50 to 500 °C": "no growth of ScSi, with solid SiC favoured", "525 to 600 °C": "self-limited growth, with solid SiC favoured"}, "°C": [100, 150, 200, 250, 300, 350, 400], "Sc in a cycle": [0, 0, 0, 0, 0, 0, 0.009], "Si in a cycle": [0, 0, 0, 0, 0, 0, 0.009], "Sc from the precursor alone, with no sink for its carbon": [0, 0, 0, 0, 0, 0, 0], "Sc from the precursor alone, if its residues can form solids, and its carbon graphite, with no barrier": [0, 0, 0, 0, 0, 0, 0], "still_changing_in_the_last_cycle": "425 to 450 °C", "C left in broken ligands by its first dose": [4.4, 4.0, 4.1, 4.7, 7.5, 7.5, 7.4], "at_400_°C_where_the_cycles_give_no_growth": {"most_limiting_step": "The face is still slowly filling with N, of which the doses remove less than they bring."}}, "optB88-vdW": {"outcomes": {"50 to 125 °C": "no growth of ScSi, with solid SiC favoured", "150 to 200 °C": "no growth of ScSi, with solid C favoured", "225 to 475 °C": "no growth of ScSi, with solid SiC favoured", "500 to 650 °C": "self-limited growth, with solid SiC favoured"}, "°C": [100, 150, 200, 250, 300, 350, 400], "Sc in a cycle": [0, 0, 0, 0, 0, 0, 0.017], "Si in a cycle": [0, 0, 0, 0, 0, 0, 0.017], "Sc from the precursor alone, with no sink for its carbon": [0, 0, 0, 0, 0, 0, 0.0074], "Sc from the precursor alone, if its residues can form solids, and its carbon graphite, with no barrier": [0, 0, 0, 0, 0, 0, 0.013], "still_changing_in_the_last_cycle": "425 °C", "C left in broken ligands by its first dose": [4.6, 4.1, 5.2, 7.5, 7.5, 7.4, 6.8], "at_400_°C_where_the_cycles_give_no_growth": {"left_on_each_nm2": {"N*": 7.7, "Sc(CH3NC(CH3)NCH2)(Me-amd)*": 0.6, "C2*": 0.095}, "most_limiting_step": "None was found within a few cycles, but making 2 N* → N2* ten times faster both ways helps later. Over the last 20 of 200 more cycles the mean growth is 0.016 with that haste, and 0.01 without. No other step was followed so long."}}, "RPBE": {"outcomes": {"50 to 650 °C": "no growth of ScSi"}, "°C": [100, 150, 200, 250, 300, 350, 400], "Sc in a cycle": [0, 0, 0, 0, 0, 0, 0], "Si in a cycle": [0, 0, 0, 0, 0, 0, 0], "Sc from the precursor alone, with no sink for its carbon": [0, 0, 0, 0, 0, 0, 0], "Sc from the precursor alone, if its residues can form solids, and its carbon graphite, with no barrier": [0, 0, 0, 0, 0, 0, 0], "C left in broken ligands by its first dose": [0, 0, 0, 0, 0, 0, 0], "at_400_°C_where_the_cycles_give_no_growth": {"left_on_each_nm2": {"Si*": 14}, "most_limiting_step": "None was confirmed. Making Sc(CH3NC(CH3)NCH2)(Me-amd)* → Sc(Me-amd)* + CH3NC(CH3)NCH2* ten times faster both ways raises the growth a few cycles later from 2.3e-06 to 9.4e-06, the most of 52 tried that pile up no residue, but that gain fades. Over the last 20 of 200 more cycles the mean growth is 2.3e-06 with that haste, and 2.3e-06 without. No other step was followed so long."}}, "rev-vdW-DF2, if every adsorbate crowds every other": {"50 °C": "no growth of ScSi, with solid ScI3 favoured", "75 to 100 °C": "no growth of ScSi", "125 to 150 °C": "no growth of ScSi, with solid ScI3 favoured", "175 to 250 °C": "no growth of ScSi", "275 to 400 °C": "no growth of ScSi, with solid Si3N4 favoured", "425 to 650 °C": "no growth of ScSi"}, "rev-vdW-DF2, if a metal atom can join or leave the film with one halogen, as at a kink": {"50 to 125 °C": "no growth of ScSi, with solid SiC favoured", "150 to 200 °C": "no growth of ScSi, with solid C favoured", "225 to 425 °C": "no growth of ScSi, with solid SiC favoured", "450 to 650 °C": "self-limited growth, with solid SiC favoured"}}, "one_simulated_cycle": {"about": "Cycle 64 of rev-vdW-DF2's simulation at 450 °C, on each nm². Only the largest amounts are given.", "doses": [{"dose": "Sc(Me-amd)3", "gases_given_off_less_taken_up": {"H2(g)": 0.99, "HCN(g)": 0.49, "Sc(Me-amd)3(g)": -0.16, "N2(g)": 0.071, "C2H2(g)": 0.015}, "left_after_its_purge": {"Si*": 17, "N*": 4.8, "C2*": 0.98, "Sc(CH3NC(CH3)NCH2)(Me-amd)*": 0.73, "C*": 0.09}, "change_in_solids": {"ScSi(s)": 0.054}}, {"dose": "SiH2I2", "gases_given_off_less_taken_up": {"H2(g)": 510, "SiH2I2(g)": -510, "SiI2(g)": 510, "C2H2(g)": 0.62, "SiHI3(g)": 0.29, "HCN(g)": 0.15, "N2(g)": 0.087}, "left_after_its_purge": {"Si*": 17, "N*": 4.8, "C2*": 0.65, "Sc(CH3NC(CH3)NCH2)(Me-amd)*": 0.63, "CN*": 0.21, "C*": 0.052}, "change_in_solids": {"ScSi(s)": 0.1}}]}, "simulated_window_up_to_400_°C": {"rev-vdW-DF2": "none", "r²SCAN+rVV10": "none", "optB88-vdW": "none", "RPBE": "none", "agreement": "No functional has one.", "rev-vdW-DF2, if every adsorbate crowds every other": "none", "rev-vdW-DF2, if a metal atom can join or leave the film with one halogen, as at a kink": "none"}}